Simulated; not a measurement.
{"what": "Modifying a surface, as before an etch: added Cl, on bare RuAl(110)", "coverage": "8 Cl atoms in the cell, which is 8.0 per nm², or 1 for each (1×1) cell of the unreconstructed face", "series": "The coverage changes, through 1, 4, 8, 12 and 16 in the cell.", "method": "Plane-wave PAW DFT in our DFT code, with a smooth cutoff centred on 570 eV, a Γ-centred 3×3 mesh, a dipole correction, and Gaussian smearing of 0.2 eV, extrapolated to zero. Slabs and gases were relaxed in r²SCAN+rVV10. RPBE and rev-vdW-DF2 are single points on the r²SCAN+rVV10 structures and lattice, and of those only rev-vdW-DF2 has dispersion. The cell keeps the untreated lattice, so a modified layer can be strained. Energies have no zero-point, thermal or spin–orbit terms, and none is a barrier. Each slab's energy had a search for lower electronic states, spin-polarised ones included. Each gas is the lowest of a few shapes, in each functional's own lowest spin, which needn't be the measured ground state.", "starting_surface": "Al₃₂Ru₃₂, over 100.2 Å². The slab was cut from the bulk crystal, with 4 atomic layers. The lowest 2 are held at the bulk's places. In r²SCAN+rVV10 this slab is slightly lower with weak magnetic moments, which may be an artefact of the functional.", "search": "Basin hopping with short anneals, on the learned potentials PET-MAD-XS and PET-MAD-S (1.6), which have no spin, tried 15,907 structures, with the added atoms on the surface, in its bonds and beneath it. The lowest structures at a neighbouring coverage (after a further search) and with other added elements were also tried here, first on a learned potential. The surface's own atoms could move, but none was added or lost. A structure didn't count if a molecule had come off, if two like added atoms had bonded, if one lay among the held atoms, or if it stood over 6 Å above the starting top. DFT calculated 16 of them and relaxed 2, with PET-MAD-S choosing the optimiser's steps. The lowest in this cell needn't be the real surface's form, nor one that it can reach.", "known_errors": "This kind's check against measurements passed for structures, and missed for energies and levels. In r²SCAN+rVV10, 25 bond lengths of adatoms on metals, Si and Ge were off by a mean 1.3% (0.03 Å), and the commonest site was right in all 30 layers, though for I on Ni(100) the lowest structure was a rebuilt one, and not the measured overlayer. It overbound H, O, Cl and I on metals by a mean 12% of the bond to the free atom (0.41 eV in 14 cases, against a mark of 8%), and by 28% in the four with a halogen. On those 14, rev-vdW-DF2 erred by 12% and RPBE by 5%. They take the lowest calculated coverage, which can be below the measured one. In r²SCAN+rVV10, eight changes of a work function, ionisation energy or electron affinity were off by a mean 38% (0.51 eV, against a mark of 25%), and 11 of 12 measured signs were right. The largest error was 87% (2.6 eV), for O on diamond, where the search found a rebuilt layer that the real surface needn't have. Against nine measured enthalpies of reactions among main-group gases, the bare electronic energies were off by a mean 2% (0.16 eV) in r²SCAN+rVV10, 8% in RPBE, 5% in rev-vdW-DF2 and 2% in HSE06. Against four of tungsten's fluorides, which also lack spin–orbit coupling, r²SCAN+rVV10 overbound by a mean 7% (0.9 eV). Removal energies haven't been checked against measurements, and aren't etch rates. They can jump by several eV between coverages, with how well the hole heals. Of about 1,600 whose remaining atoms another calculation also reached, a fifth were over 10% lower with the rest in its lowest known form. RPBE's removal energies can be far below the others'. In one test each on Si, TiN and HfO₂, relaxing the slabs in RPBE at its own volume raised them by 1, 5 and 19% (up to 0.65 eV), which closed under a fifth of that difference. A second search, twice as hard and from another seed, ended over 0.05 eV a cell above or below the first in 3 of 78 plain overlayers, and in 33 of 76 rebuilt layers. Those 33 differed by a median 3% of the mean reaction energy (0.04 eV), and four by over 10%. On the same structures and one k-point, VASP differed from our DFT code by a mean 0.7% in both 173 reaction energies (0.01 eV) and 100 removal energies (0.03 eV).", "doubts": ["Some of these results are doubtful; see the notes after them."], "lowest_structure_in_r²SCAN+rVV10": "The added atoms lie on the surface, and break none of its back bonds.", "reaction_energies_eV (negative is downhill)": [{"reaction": "1/2 Cl₂(g) → Cl(surface)", "mean_from_the_starting_surface": {"r²SCAN+rVV10": -2.49, "RPBE": -1.7, "rev-vdW-DF2": -2.19}, "methods_on_its_sign": "they agree", "mean_from_4_to_8_in_the_cell": {"r²SCAN+rVV10": -2.41, "RPBE": -1.59, "rev-vdW-DF2": -2.12}}, {"reaction": "Cl(g) → Cl(surface)", "mean_from_the_starting_surface": {"r²SCAN+rVV10": -3.8, "RPBE": -2.99, "rev-vdW-DF2": -3.61}, "methods_on_its_sign": "they agree"}, {"reaction": "HCl(g) → Cl(surface) + 1/2 H₂(g)", "mean_from_the_starting_surface": {"r²SCAN+rVV10": -1.53, "RPBE": -0.79, "rev-vdW-DF2": -1.33}, "methods_on_its_sign": "they agree"}], "taking_off_an_atom": {"about": "The energy to take one atom of the surface into the gas, alone or with ligands from within 5 Å. PET-MAD-S ranked up to 12 unlike atoms that have enough within that reach, mostly with only their own and the nearest others, and DFT relaxed what the easiest of those left behind. That had no further search, so each value is an upper bound on its reaction's energy in this cell. A lone atom was taken from a modified site. Bonds and moves are net changes, since a like atom can drop into the hole. Only these products were tried.", "from_this_surface": [{"leaves_as": "Ru(g)", "its_unpaired_electrons_in_r²SCAN+rVV10": 4, "energy_eV": {"r²SCAN+rVV10": 6.75, "RPBE": 5.83, "rev-vdW-DF2": 7.02}, "methods_on_the_sign": "they agree", "bonds_cut": {"Al–Ru": 6, "Ru–Cl": 2}, "atoms_tried": 1, "largest_move_of_the_rest_Å": 0.18, "doubts": ["Some of these results are doubtful; see the notes after them."], "notes_on_the_results": {"doubts": ["It's magnetic in r²SCAN+rVV10 (6.1 μB over all atoms) but hardly or not at all in RPBE, so that may be r²SCAN's known excess of magnetism."]}}, {"leaves_as": "RuCl₄(g)", "its_unpaired_electrons_in_r²SCAN+rVV10": 4, "energy_eV": {"r²SCAN+rVV10": 8.49, "RPBE": 5.16, "rev-vdW-DF2": 7.47}, "methods_on_the_sign": "they agree", "bonds_cut": {"Al–Ru": 6, "Ru–Cl": 6, "Al–Cl": 4}, "its_ligands": "It had 2 of its 4 ligands, and took 2 from other atoms.", "atoms_tried": 1, "largest_move_of_the_rest_Å": 0.24, "doubts": ["Some of these results are doubtful; see the notes after them."], "with_the_rest_in_its_lowest_known_form": {"about": "Another calculation reached a lower structure of the remaining atoms, by taking Ru off the surface with added Cl (4 in the cell). Getting there from this one may take several hops, which weren't calculated, or only another order of the spins.", "energy_eV": {"r²SCAN+rVV10": 8.09, "RPBE": 4.79, "rev-vdW-DF2": 7.16}, "doubts": ["Some of these results are doubtful; see the notes after them."], "notes_on_the_results": {"doubts": ["It's magnetic in r²SCAN+rVV10 (5.8 μB over all atoms) but hardly or not at all in RPBE, so that may be r²SCAN's known excess of magnetism."]}}, "notes_on_the_results": {"doubts": ["It's magnetic in r²SCAN+rVV10 (4.5 μB over all atoms) but hardly or not at all in RPBE, so that may be r²SCAN's known excess of magnetism."]}}, {"leaves_as": "AlCl₃(g)", "its_unpaired_electrons_in_r²SCAN+rVV10": 0, "energy_eV": {"r²SCAN+rVV10": 4.43, "RPBE": 1.91, "rev-vdW-DF2": 3.72}, "methods_on_the_sign": "they agree", "bonds_cut": {"Al–Ru": 6, "Ru–Cl": 6, "Al–Cl": 2}, "net_bonds_gained_by_the_rest": {"Ru–Ru": 1, "Al–Ru": -1}, "its_ligands": "It had 1 of its 3 ligands, and took 2 from other atoms.", "atoms_tried": 1, "largest_move_of_the_rest_Å": 0.41, "doubts": ["Some of these results are doubtful; see the notes after them."], "notes_on_the_results": {"doubts": ["It's magnetic in r²SCAN+rVV10 (6.1 μB over all atoms) but hardly or not at all in RPBE, so that may be r²SCAN's known excess of magnetism."]}}], "from_the_starting_surface": [{"leaves_as": "Ru(g)", "its_unpaired_electrons_in_r²SCAN+rVV10": 4, "energy_eV": {"r²SCAN+rVV10": 7.37, "RPBE": 6.73, "rev-vdW-DF2": 7.73}, "methods_on_the_sign": "they agree", "bonds_cut": {"Al–Ru": 6}, "atoms_tried": 1, "largest_move_of_the_rest_Å": 0.07, "doubts": ["Some of these results are doubtful; see the notes after them."], "notes_on_the_results": {"doubts": ["It's magnetic in r²SCAN+rVV10 (4.3 μB over all atoms) but hardly or not at all in RPBE, so that may be r²SCAN's known excess of magnetism."]}}]}, "the_modified_layer": {"about": "All in r²SCAN+rVV10, as means over each group. For the surface's own atoms, two numbers are the values before and after the modification. Bonds are judged by distance. A back bond joins two of the starting surface's atoms, other than H and terminal groups, and counts as broken once it's 25% longer or another atom has gone into it. ICOHP (more negative for a stronger covalent bond, and not a bond energy) and the bond order ICOBI come from our DFT code's own, still provisional projection, and compare only between bonds of the same elements. Bader's charges are left out where their basins are in doubt. Löwdin's depend on the projection, and show only trends.", "added_atoms": [{"atoms": "8 Cl, bonded to 1 Al and 2 Ru", "height_over_those_Å": 1.85, "Bader_charge_e": -0.65, "Löwdin_charge_e": -0.13, "Cl–Ru": {"length_Å": 2.525, "ICOHP_eV": -1.49, "ICOBI": 0.24}, "Cl–Al": {"length_Å": 2.31, "ICOHP_eV": -4.56, "ICOBI": 0.52}}], "lowest_and_highest_added_atom_over_the_starting_top_Å": [1.88, 1.88], "mean_distance_to_the_nearest_like_added_atom_Å": {"Cl": 3.58}, "the_surface's_atoms": [{"atoms": "8 Al, bonded to 1 Cl of the added atoms", "rise_Å": -0.1, "Bader_charge_e": [1.72, 2.1], "change_of_Löwdin_charge_e": 0.15, "back_bonds_an_atom": {"before": 6.0, "kept": 6.0}, "kept_back_bonds": {"to": "Ru", "length_Å": [2.574, 2.551], "ICOHP_eV": [-1.89, -1.79], "ICOBI": [0.346, 0.299]}}, {"atoms": "8 Ru, bonded to 2 Cl of the added atoms", "rise_Å": 0.1, "Bader_charge_e": [-1.83, -1.29], "change_of_Löwdin_charge_e": 0.1, "size_of_the_Hirshfeld_moment_μB": [0.3, 0.38], "back_bonds_an_atom": {"before": 6.0, "kept": 6.0}, "kept_back_bonds": {"to": "Al", "length_Å": [2.577, 2.608], "ICOHP_eV": [-1.94, -1.67], "ICOBI": [0.367, 0.291]}}], "broken_back_bonds_in_the_cell": 0, "the_cell's_net_and_summed_absolute_moments_μB": {"before": [0.01, 6.2], "after": [-7.46, 7.8], "note": "4.1 of that last sum lies on the held atoms at the slab's back, and not in the modified layer."}}, "levels_eV": {"work_function_before_and_after": {"r²SCAN+rVV10": [4.83, 4.94], "RPBE": [4.58, 4.71], "rev-vdW-DF2": [4.93, 5.01]}, "its_change": {"r²SCAN+rVV10": 0.11, "RPBE": 0.13, "rev-vdW-DF2": 0.09}}, "other_structures": {"others_that_r²SCAN+rVV10_relaxed_to_within_0.01_to_0.2_eV_a_cell": 0, "some_with_other_sites_or_bonds (which needn't be the next lowest)": [{"r²SCAN+rVV10_energy_above_this_one_eV_a_cell": 1.47, "added_atoms": "4 Cl bonded to 1 Al and 1 Ru; 3 Cl bonded to 1 Al and 2 Ru; 1 Cl bonded to 2 Al and 1 Ru. Broken bonds of the surface's own: 6. New ones: 4."}]}, "structure": {"about": "Relaxed in r²SCAN+rVV10, in Cartesian Å, and without its 32 deepest atoms.", "cell": [[11.907, 0.0, 0.0], [-5.954, 8.42, 0.0], [0.0, 0.0, 26.0]], "added": ["Cl 4.47 0.99 10.18", "Cl 10.42 0.99 10.18", "Cl -1.49 5.20 10.18", "Cl 7.44 3.22 10.18", "Cl 4.47 5.20 10.18", "Cl 1.49 3.22 10.18", "Cl 1.49 7.43 10.18", "Cl -4.47 7.43 10.18"], "others": ["Ru 5.95 0.00 8.40", "Ru 5.95 4.21 8.40", "Ru 11.91 0.00 8.40", "Ru 0.00 4.21 8.40", "Ru 2.98 4.21 8.40", "Ru 8.93 0.00 8.40", "Ru -2.98 4.21 8.40", "Ru 2.98 0.00 8.40", "Al -1.49 2.15 8.18", "Al 1.49 2.06 8.18", "Al 4.47 2.15 8.18", "Al 4.47 6.36 8.18", "Al 7.44 2.06 8.18", "Al 7.44 6.27 8.18", "Al -1.49 6.36 8.18", "Al 1.49 6.27 8.18", "Al 1.49 8.42 6.20", "Al 7.44 4.21 6.20", "Al -4.47 8.42 6.20", "Al 1.49 4.21 6.20", "Al 4.47 4.21 6.20", "Al -1.49 4.21 6.20", "Al 10.42 0.00 6.20", "Al 4.47 0.00 6.20", "Ru 2.98 2.10 6.20", "Ru 0.00 6.31 6.20", "Ru 5.95 2.10 6.20", "Ru 5.95 6.31 6.20", "Ru 0.00 2.10 6.20", "Ru -2.98 6.31 6.20", "Ru 2.98 6.31 6.20", "Ru 8.93 2.10 6.20"]}, "notes_on_the_results": {"doubts": ["It's magnetic in r²SCAN+rVV10 (7.8 μB over all atoms) but hardly or not at all in RPBE, so that may be r²SCAN's known excess of magnetism.", "Of the starting surface: It's magnetic in r²SCAN+rVV10 (6.2 μB over all atoms) but hardly or not at all in RPBE, so that may be r²SCAN's known excess of magnetism."]}, "run_times": ["r²SCAN+rVV10 relaxation of the starting surface in our DFT code, with other functionals' single points (64 atoms): 1,956 s on 16 vCPUs (AMD EPYC).", "r²SCAN+rVV10 relaxations of a gas in our DFT code, with other functionals' single points, 7 runs (1 to 5 atoms): 29 to 2,336 s each on 8 vCPUs (AMD EPYC).", "relaxations with the treatment undone, on the learned potential PET-MAD-S (1.6): 16 s on 32 vCPUs (AMD EPYC 9755).", "r²SCAN+rVV10 relaxations of the surfaces that products leave behind, in our DFT code, with other functionals' single points, 2 runs (63 to 68 atoms): 566 to 6,638 s each on 32 vCPUs (AMD EPYC, AMD EPYC 9755).", "basin hopping on the learned potentials PET-MAD-XS and PET-MAD-S (1.6), 3 runs (72 atoms): 891 to 1,091 s each on 16 vCPUs (Intel Xeon).", "r²SCAN+rVV10 relaxations of a coverage's candidates in our DFT code, with other functionals' single points (72 atoms): 4,567 s on 32 vCPUs (Intel Xeon).", "relaxations with a learned potential, and not DFT, 2 runs (72 atoms): 1 s each on one shared H100."]}